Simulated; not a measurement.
{"formula": "ScFe3Ge2", "space_group": "P6_3/mmc", "property": "orbital make-up of the electronic states", "method": {"name": "r²SCAN, with Löwdin's projections of the states", "program": "our DFT code", "known_error": "In our tests on 61 crystals, our DFT code and VASP agreed within 0.05 eV on a centre and 1 point on a share nine times in ten, but another choice of orbitals often changes a share by 10 to 60% of itself, and typically moves a centre by 0.1 eV, or by 0.3 for an early metal's d and 0.7 for a metal's p."}, "notes": ["Our DFT code projects the states on free atoms' orbitals, made orthogonal by Löwdin's method, and our own script averages over energy, so counts and shares are approximate.", "A shell's centre is the mean energy of the middle 80% of its filled states, over all its element's atoms, and its marks are the means around their 10% and 90% points. Its count includes its share of the bonds, so a formally empty shell has one too.", "Energies are from the Fermi level, and states are counted down to −12 eV, or −17 for Sc 3d, Ge 4s and Ge 4p. A shell may have gaps between its marks, so its centre is a mean and needn't be a level. Weight in a distant band can pull a mark far out, and the centre too.", "Densities of states are of both spins, and are converged to about 5%, except beside narrow peaks and in dips. Those at the Fermi level are averaged over about 0.1 eV, so beside a steep edge they take in its tail.", "The rest of the states lies in shells that aren't named, such as most elements' outer s, or in no orbital, as between the atoms. Most metals' empty p shells aren't projected on, so their neighbours' counts and shares take in part of that weight.", "The d shell of Sc is wide enough to take in part of the neighbours' states, so its weight in the filled states and at the Fermi level can be too high.", "The remaining notes are on the crystal's structure and ground state.", "r²SCAN puts the magnetic metals Cr, Fe and Co too low in energy beside many of their compounds, so one that has been made can seem unstable, most of all where that element is among its competing phases.", "r²SCAN can give a metal moments that are too large, or that the real one lacks, and can choose the wrong order."], "caution": "The crystal's structure or ground state is in some doubt; see the notes after the results.", "values": {"filled_shells": {"Sc 3d": {"electrons_per_atom": 2.0, "centre_eV": -2.09, "lower_mark_eV": -6.4, "upper_mark_eV": -0.3}, "Fe 3d": {"electrons_per_atom": 6.8, "centre_eV": -2.68, "lower_mark_eV": -4.7, "upper_mark_eV": -0.8}, "Ge 4s": {"electrons_per_atom": 1.5, "centre_eV": -9.53, "lower_mark_eV": -10.9, "upper_mark_eV": -5.1}, "Ge 4p": {"electrons_per_atom": 3.3, "centre_eV": -3.73, "lower_mark_eV": -5.9, "upper_mark_eV": -1.4}}, "states_at_the_fermi_level_per_eV_per_atom": 0.6, "mean_states_per_eV_per_atom_in_ranges_from_the_fermi_level": {"−1.5 to 0 eV": 0.67, "−0.3 to 0 eV": 0.61, "0 to 0.3 eV": 0.6, "0 to 1.5 eV": 0.71}, "shares_at_the_fermi_level_percent": {"Fe 3d": 62, "Sc 3d": 18, "Ge 4p": 13, "Ge 4s": 1, "the rest": 7}, "states_at_the_fermi_level_per_eV_per_atom_of_its_element": {"Sc 3d": 0.64, "Fe 3d": 0.73, "Ge 4s": 0.023, "Ge 4p": 0.23}}, "structure": {"cell": {"a": 3.993, "c": 12.822}, "sites": [["Sc", "2b", 0, 0, 0.25], ["Fe", "2a", 0, 0, 0], ["Fe", "4f", "1/3", "2/3", 0.072], ["Ge", "4f", "1/3", "2/3", 0.6217]], "relaxed_in": "r²SCAN", "starting_structure": "a calculated one from the Alexandria database"}, "ground_state": {"method": "r²SCAN", "program": "our DFT code", "energy_above_hull_meV_per_atom": 42, "magnetic_order": "ferromagnetic", "kind_of_order_is_decided_in_this_method": false}, "notes_on_the_results": {"notes": ["Within 1.5 eV of the Fermi level the density of states, per eV and atom and averaged over about 0.1 eV, is highest (1.54) at +1.40 eV. Within 1.5 eV of the Fermi level it is lowest (0.27) at +0.90 eV.", "The remaining notes are on the crystal's structure and ground state.", "The magnetic order is undecided, since the lowest states are too close to rank with confidence."]}, "run_times": {"this_property": ["Our DFT code, r²SCAN single point with density of states (12 atoms, 300 k-points, 1,805-point k-mesh for the density of states, spin-polarised): 41 s on 16 vCPUs (AMD EPYC)."]}}